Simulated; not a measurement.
{"formula": "SrZn2Ge2", "space_group": "I4/mmm", "property": "vacancy", "of": {"defect": "Zn vacancy", "charge": 0}, "method": {"name": "r²SCAN supercell, relaxed in a fixed cell", "program": "dft", "known_error": "In 25 pure metals the vacancy's energy was 0.3 eV from the measured one on average and up to 1.1 eV off; no alloy or metallic compound was checked, and of magnetic compounds only two oxides, whose O vacancies were 0.3 and 0.9 eV too high."}, "notes": ["It is in a supercell of 50 atoms that repeats every 9.8 Å.", "Its cell was run without spin, so no moment was looked for.", "In the compound the chemical potential of Zn is at most its element's, and wherever it is lower, the vacancy costs less by as much."], "structure": {"cell": {"a": 4.394, "c": 10.498}, "sites": [["Sr", "2a", 0, 0, 0], ["Zn", "4d", 0, 0.5, 0.25], ["Ge", "4e", 0, 0, 0.3794]], "relaxed_in": "r²SCAN", "starting_structure": "a calculated one from the Materials Project"}, "values": {"formation_energy_with_its_atom_put_in_its_element_eV": 0.29, "the_same_with_no_atom_moved_eV": 0.39, "element_as": "hcp Zn (space group P6_3/mmc)", "change_of_net_moment_muB": null}, "ground_state": {"method": "r²SCAN", "program": "dft", "energy_above_hull_meV_per_atom": 0, "magnetic_order": "none"}, "notes_on_the_results": {"notes": ["Relaxing moves the nearest atoms: 4 Ge by between 0.10 Å inwards and 0.07 Å outwards.", "The vacancy is set against the supercell relaxed without it, which lies 0.09 eV under the undistorted crystal. A learned potential (PET-OMat) finds the crystal itself ready to distort, as DFT does, so DFT started from the undistorted crystal. Other minima weren't looked for, and one may be lower."]}, "run_times": {"this_property": ["The learned potential PET-OMat, relaxations of a supercell with a vacancy (49 atoms, 1 defect position): 40 s on 16 vCPUs (AMD EPYC).", "r²SCAN relaxation in a fixed cell, 2 runs (18 k-points, 7 steps): 73 s (49 atoms) and 74 s (50 atoms) on 16 vCPUs (AMD EPYC).", "r²SCAN single point, 4 runs: from 18 s (5 atoms, 1,500 k-points) to 4.1 min (50 atoms, 150 k-points) on 16 vCPUs (AMD EPYC), summing to 7.9 min.", "r²SCAN single point (5 atoms, 180 k-points): 11 s on 4 vCPUs (AMD EPYC).", "Together these used 2.9 vCPU-hours.", "Its runs, timed or not, include those on the perfect crystal, but not any shared ones behind its element's energy."]}}